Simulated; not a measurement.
{"formula": "Hf4TlInC2", "space_group": "P-6m2", "property": "electric field gradients and quadrupole couplings", "method": {"name": "r²SCAN", "program": "dft", "known_error": "In our tests on 74 crystals, 83 quadrupole couplings of various elements lay typically 10% from the measured ones, and within 25% four times in five, though small ones can be far off."}, "notes": ["The gradients are for atoms at rest. Vzz is the tensor's principal value of largest size. A coupling is the size of eQVzz/h, for the isotope's tabulated quadrupole moment Q (Stone, IAEA, INDC(NDS)-0833, 2021). A site's number counts its element's sites in the structure's order.", "Spin–orbit coupling is left out, which can move the gradients at and beside Hf, Tl and In. In our tests it moved some heavy elements' by next to nothing, and Bi's in Bi₂Se₃ by over half.", "We haven't compared a gradient at Tl with measurement, so the known error doesn't cover it."], "caution": "Some of these results are doubtful; see the notes after them.", "values": {"sites": {"Hf1": {"Vzz_1e21_V_per_m2": 10.8, "asymmetry": 0.0, "isotope": "177Hf", "quadrupole_coupling_size_MHz": 884, "highest_NQR_line_MHz": 189}, "Hf2": {"Vzz_1e21_V_per_m2": 11.6, "asymmetry": 0.0, "isotope": "177Hf", "quadrupole_coupling_size_MHz": 947, "highest_NQR_line_MHz": 203}, "Tl": {"Vzz_1e21_V_per_m2": -63.5, "asymmetry": 0.0}, "In": {"Vzz_1e21_V_per_m2": -26.1, "asymmetry": 0.0, "Vzz_axis": "along c", "isotope": "115In", "quadrupole_coupling_size_MHz": 487, "highest_NQR_line_MHz": 81.2}, "C": {"Vzz_1e21_V_per_m2": 0.21, "asymmetry": 0.0}}}, "structure": {"cell": {"a": 3.324, "c": 14.77}, "sites": [["Hf", "2g", 0, 0, 0.3325], ["Hf", "2h", "1/3", "2/3", 0.1683], ["Tl", "1a", 0, 0, 0], ["In", "1d", "1/3", "2/3", 0.5], ["C", "2i", "2/3", "1/3", 0.2498]], "relaxed_in": "r²SCAN", "starting_structure": "a calculated one from the Open Quantum Materials Database"}, "ground_state": {"method": "r²SCAN", "program": "dft", "energy_above_hull_meV_per_atom": 0, "magnetic_order": "none"}, "notes_on_the_results": {"notes": ["By Löwdin's projections, In's p orbital along the axis of Vzz holds 1.06 electrons, and the two across it 0.63 each on average. These counts move charge from anions to cations, so they compare only between sites with like neighbours, and to about 0.03 electron. In our tests such counts followed large changes of a gradient, but not always those of about 10%.", "At Hf1, Hf2, Tl and C, a coarser mesh of k-points may change the gradient by up to a quarter, or by 0.04 × 10²¹ V/m² where it is small."]}, "run_times": {"this_property": ["r²SCAN single point with electric field gradients (8 atoms, 3,750 k-points): 12 s on 16 vCPUs (AMD EPYC).", "r²SCAN single point with electric field gradients (8 atoms, 1,805 k-points): 53 s on 4 vCPUs (Intel Xeon).", "r²SCAN single point (8 atoms, 900 k-points): 60 s on 4 vCPUs (Intel Xeon).", "Together these used 11 vCPU-minutes."]}}